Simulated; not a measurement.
{"formula": "In2O3", "space_group": "Ia-3", "property": "the elastic constants, and the bulk, shear and Young's moduli, in HSE06", "method": {"name": "small strains in HSE06, starting from the crystal as relaxed in HSE06", "program": "dft", "run_in": "HSE06", "as_run": ["The DFT code strained the relaxed crystal in HSE06. Its stresses are corrected for a coarse k-mesh by runs of r²SCAN."], "in_general": "The crystal is relaxed in HSE06, with D3 dispersion if its ground state is in HSE06+D3 or has layers, chains or molecules, and strained slightly along each independent direction, in its magnetic order. Each cell's atoms are relaxed on a coarse k-mesh, and r²SCAN's change of stress on a fine one corrects for that, except in magnetic, correlated or nearly gapless insulators. The moduli are Hill's means at 0 K. The DFT code relaxes the crystal and each strained cell's atoms, and gives the stresses. Our own scripts combine them and fit the constants."}, "notes": ["The DFT code strained the relaxed crystal in HSE06. Its stresses are corrected for a coarse k-mesh by runs of r²SCAN."], "values": {"bulk_modulus_in_HSE06_in_GPa": 171, "shear_modulus_in_HSE06_in_GPa": 67, "Young's_modulus_in_HSE06_in_GPa": 177}, "structure": {"cell": {"a": 10.138}, "sites": [["In", "8a", 0, 0, 0], ["In", "24d", 0.2839, 0, 0.25], ["O", "48e", 0.0955, 0.1401, 0.6322]], "relaxed_in": "HSE06", "starting_structure": "a measured one from the Crystallography Open Database"}, "notes_on_the_results": {"notes": ["Elastic constants in GPa (atoms relaxed under strains of about 1%): C₁₁ = 260, C₁₂ = 127, C₄₄ = 67.0.", "A polycrystal, by Hill's mean: bulk modulus 171 GPa, shear modulus 66.8 GPa, Young's modulus 177 GPa, Poisson's ratio 0.33.", "Held at the hybrid's lattice and not its own, and with its atoms relaxed, r²SCAN gives a bulk modulus of 174 GPa and a shear modulus of 64.7 GPa."]}, "run_times": {"this_calculation": ["r²SCAN relaxation in a fixed cell for the elastic constants, 3 runs (40 atoms, 32 k-points, 4 steps): 24 to 61 s each on 16 vCPUs (AMD EPYC), summing to 2.4 min.", "HSE06 relaxation in a fixed cell for the elastic constants, 2 runs (40 atoms, 2×2×2 k-mesh, 3 steps): 2.5 to 3.2 min each on 16 vCPUs (AMD EPYC).", "r²SCAN single point for the elastic constants, 2 runs (40 atoms, 2×2×2 k-mesh): 13 s each on 4 vCPUs (AMD EPYC).", "r²SCAN single point for the elastic constants, 2 runs (40 atoms, 32 k-points): 13 s each on 16 vCPUs.", "Together these used 2.3 vCPU-hours."]}}